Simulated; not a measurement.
{"formula": "Tl3OI", "space_group": "P6_3/mmc", "property": "band gap", "method": {"name": "HSE06, without phonons or spin–orbit coupling, but for the values that name the coupling", "program": "dft", "known_error": "In our tests on ten halides of Tl or Pb, HSE06 without spin–orbit coupling missed the measured gap by 0.3 eV on average, either way."}, "notes": ["The change that spin–orbit coupling makes to the gap is from HSE06 made self-consistent with it.", "In our tests on five halides of Tl or Pb, HSE06's gap with the coupling was 0.4 to 1.0 eV narrower than the measured one."], "values": {"band_gap_eV": 1.79, "gap_type": "indirect", "valence_top_at": "M", "conduction_bottom_at": "Γ", "least_direct_gap_eV": 1.83, "least_direct_gap_at": "M", "band_gap_with_spin_orbit_eV": 1.59, "gap_type_with_spin_orbit": "direct, or nearly so", "least_direct_gap_with_spin_orbit_eV": 1.59}, "structure": {"cell": {"a": 7.179, "c": 6.392}, "sites": [["Tl", "6h", 0.8401, 0.6802, 0.25], ["O", "2a", 0, 0, 0], ["I", "2c", "1/3", "2/3", 0.25]], "relaxed_in": "r²SCAN+rVV10", "starting_structure": "a calculated one, made by putting other elements into a structure from the Materials Project or the Crystallography Open Database and relaxing it with the learned potential PET-OMat"}, "ground_state": {"method": "r²SCAN+rVV10", "program": "dft", "energy_above_hull_meV_per_atom": 0, "band_gap_eV": 1.53, "band_gap_with_spin_orbit_eV": 1.3, "magnetic_order": "none"}, "run_times": {"this_property": ["HSE06 single point with band energies, 2 runs (10 atoms, bands at 1 k-point): 9 s (3×3×3 k-mesh) and 17 s (4×4×4 k-mesh) on 16 vCPUs (AMD EPYC).", "HSE06+SOC single point with band energies (10 atoms, 3×3×3 k-mesh, bands at 1 k-point): 45 s on 32 vCPUs (AMD EPYC).", "Together these used 31 vCPU-minutes."]}}